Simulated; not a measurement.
{"step": "Co(tmeda)* → Co(CH3N(CH2)CH2CH2N(CH3)CH3)* + H*", "covered_by": "AlCl*, 5 in the cell, or 5.5 a nm²", "abbreviations": {"tmeda": "tetramethylethylenediamine, C6H16N2"}, "face": "CoAl(110)", "about": "Part of a network of reactions for the thermal atomic layer deposition of CoAl on itself. The slab was cut from the crystal at rev-vdW-DF2's lattice (a = 2.839 Å), and is 6.2 Å thick, with its lowest 50% of atoms held and Al and Co outermost. It's the face that NiAl and RhAl have lowest in rev-vdW-DF2, and its surface energy is 5% above that of CoAl's own lowest, (210), at the middle of the film's range of chemical potentials. In rev-vdW-DF2's tests of this slab with Cl, CO and an adatom, a finer k-mesh than the energies' moved an energy of adsorption by up to 0.02 eV (0.8%), a wider cell (where the site was the same) by 0.006 eV (0.3%), and more held layers by 0.04 eV (1.9%), where the percentages are of those energies' mean size. The clean slab has no moment in rev-vdW-DF2, but r²SCAN+rVV10 has a magnetic state that is 41 meV an atom lower, which isn't used.", "method": "Plane-wave PAW DFT in our DFT code. rev-vdW-DF2 made the structures and vibrations, from starts that learned potentials proposed, and r²SCAN+rVV10, optB88-vdW and RPBE are single points on those structures. optB88-vdW is close kin to rev-vdW-DF2, so their agreement shows little. RPBE has no dispersion, so it binds large fragments too weakly, to the slab and to each other. A star marks what is adsorbed. Energies are electronic, with no zero-point energy unless they say so. PET-MAD ran with D3 dispersion. The slab is Al32Co32, with its lowest 32 atoms held, in a cell of 0.91 nm² by 25 Å, with a dipole correction. Its k-mesh is 2×2 shifted for structures and 3×3 shifted for energies, which are extrapolated from a Gaussian smearing of 0.2 eV. Each energy had a search for lower electronic states. rev-vdW-DF2's also tested for a magnet, and the other methods have spin only where it found one. In a bond or a structure the slab's atoms are marked (s) and the layer's (l), and z is from the slab's highest atom under the layer alone. Atoms count as bonded within 1.22 times the sum of their covalent radii plus 0.1 Å, and hollows of different stacking aren't told apart. Wavenumbers are with the slab held still, so by the reduced mass the stretch of a bond to one of its atoms is too low, by up to about half where that atom is much the lighter. The layer is held still too, so the stretch of a heavy atom's bond to one of its light atoms can be several times too low. The layer's copies are spectators, and whatever the equation names is added to them. Every structure has that same count, which stay whole on the slab but are arranged anew, and its energy is taken against the layer alone, as its own search arranged it, which needn't be the lowest way. What is added can squeeze the spectators into the rest of a small cell, which can cost more than on a wide face at this coverage. Only a metal atom that is added, bare or in a complex, may bond to spectators, and not if one of its ligands is their like. Any other bond to one counts as another species, and so as another step. Whether such a layer would form, or last at a process's temperature, isn't tested here. Each reactant and product is at its lowest found, in a cell of its own with the whole layer.", "the_layer_alone_in_rev-vdW-DF2": {"copies_by_their_bonds": {"Al to 2 Al and 2 Co": 5}, "contacts_of_bonding_length_between_copies": {"Al–Cl": 4, "Al–Al": 3}}, "search": "The learned potential PET-MAD began 18 scans and 40 guesses with the bonds half made, tried tops in 64 further arrangements of the spectators, and refined the lowest. A further search put DFT's top on the clean face among the spectators. DFT tried only the lowest few paths, and a lower one may exist. Moves between sites, of the spectators too, are taken to be faster than the step.", "known_errors": ["Against 15 barriers of small molecules on Ru, Rh, Ir and NiAl, derived from measurements (three are those of functionals that match molecular beams, one of them RPBE), the mean absolute error was 0.41 eV (46% of the mean size) in rev-vdW-DF2, 0.50 (55%) in r²SCAN+rVV10, 0.35 (39%) in optB88-vdW and 0.16 (18%) in RPBE. On average rev-vdW-DF2 put the 7 from the gas 0.56 eV (77%) too low, the 5 splittings on the surface 0.29 eV (31%) too low and the 3 recombinations 0.28 eV (22%) too high. In rev-vdW-DF2, 29 differences between them of over 0.2 eV (0.87 on average) were 58% off, and 86% had the right sign. So rev-vdW-DF2 missed our pass mark (0.2 eV and 25%, with differences under 50% off and 85% right in sign). RPBE met it. Trends between faces are barely tested. No measured case had a halogen, a precursor or a large ligand, or was on Mo or a silicide.", "In all 26 whole reactions that were checked against tabulated enthalpies (of metal halides, carbonyls and RuO₄), all four methods put the way from the gaseous precursor to the film too far uphill, by a mean 1.6 to 1.9 eV a molecule (47% to 57% of the mean size). Their spread doesn't show this error, and how it's shared among the steps is unknown.", "That check is of clean faces. Among spectators only two values were checked, water's binding among O on Ru and CO's barrier to burning among O on Rh (with 0.44 of a layer, against the measured 0.5), and the mean absolute error was 0.18 eV (20% of the mean size) in rev-vdW-DF2, 0.33 (37%) in r²SCAN+rVV10, 0.18 (21%) in optB88-vdW and 0.27 (30%) in RPBE. These are too few for a pass.", "A lower arrangement may exist. A fragment that is no step's reactant has seldom had such a start.", "Of 161 random states and tops on covered faces, a search twice as long from another seed found one lower by over 0.1 eV for 29 (18%), by 1.12 eV at most, and only a higher one for 25. It found one for 1 of the 2 that had none.", "In 14 random cases with no spin in the narrower cells, VASP's r²SCAN+rVV10 gave the saddles' heights over their two ends within 0.008 eV of this program's on average (1.0% of their mean size), and 0.04 eV at worst."], "outcome": "The top is a saddle that was converged on DFT's forces, with a negative curvature along its mode. DFT relaxations from its two sides gave the structures before and after it. Those could stop at 0.05 eV/Å, so either may be a shelf and no true minimum.", "top_above_the_reactants_eV": {"covered": {"rev-vdW-DF2": 0.92, "r²SCAN+rVV10": 0.82, "optB88-vdW": 1.06, "RPBE": 1.64, "range": "0.82 eV, 74% of their mean size (0.24 eV without RPBE)"}, "clean": {"rev-vdW-DF2": 0.91, "r²SCAN+rVV10": 0.87, "optB88-vdW": 1.02, "RPBE": 1.17}}, "top_above_the_products_eV": {"covered": {"rev-vdW-DF2": 0.99, "r²SCAN+rVV10": 1.45, "optB88-vdW": 0.84, "RPBE": 0.59, "range": "0.86 eV, 89% of their mean size (0.61 eV without RPBE)"}, "clean": {"rev-vdW-DF2": 0.92, "optB88-vdW": 0.85, "RPBE": 0.76}}, "reaction_energy_eV": {"covered": {"rev-vdW-DF2": -0.07, "optB88-vdW": 0.23, "RPBE": 1.05, "signs": "differ"}, "clean": {"rev-vdW-DF2": -0.01, "optB88-vdW": 0.17, "RPBE": 0.4}}, "rise_of_the_top_from_the_clean_face_eV": {"rev-vdW-DF2": 0.74, "optB88-vdW": 0.58, "RPBE": 1.45, "range": "0.87 eV, 94% of their mean size (0.16 eV without RPBE)", "signs": "agree"}, "rates": {"about": "By transition-state theory, at kT/h over the highest in free energy of the top and the two sides, with no tunnelling, diffusion or count of equivalent paths. Where two fragments meet, a constant is per site, and is to be multiplied by both coverages. The adsorbate's atoms vibrate harmonically on a rigid slab, with imaginary modes and those under 50 cm⁻¹ raised to that, which understates the entropy of what is loosely bound. They leave out the layer's own vibrations and the entropy of its arrangements.", "°C": [200, 300, 400], "forward": {"rev-vdW-DF2_zero_point_change_to_the_top_eV": -0.13, "rev-vdW-DF2_prefactor_over_the_top_at_300_°C_per_s": "8.6e+11", "log10_rate_constant_per_s": {"rev-vdW-DF2": [3.6, 5.0, 6.1], "r²SCAN+rVV10": [4.6, 5.9, 6.9], "optB88-vdW": [2.0, 3.8, 5.0], "RPBE": [-4.1, -1.3, 0.7], "range": [8.7, 7.2, 6.2], "range_without_RPBE": [2.6, 2.1, 1.9]}}, "backward": {"rev-vdW-DF2_zero_point_change_to_the_top_eV": 0.01, "rev-vdW-DF2_prefactor_over_the_top_at_300_°C_per_s": "1.1e+14", "log10_rate_constant_per_s": {"rev-vdW-DF2": [3.4, 5.3, 6.7], "r²SCAN+rVV10": [-1.5, 1.3, 3.2], "optB88-vdW": [4.9, 6.6, 7.8], "RPBE": [7.6, 8.8, 9.7], "range": [9.1, 7.5, 6.5], "range_without_RPBE": [6.4, 5.3, 4.6]}}}, "in_rev-vdW-DF2": {"apart": {"Co(tmeda)*": "Co to 2 Al and 1 Co; Co to a spectator's Al", "Co(CH3N(CH2)CH2CH2N(CH3)CH3)*": "Co to 2 Al; C to 1 Co; H to 1 Co; Co to a spectator's Al (×2)", "H*": "H to 2 Co"}, "along_the_path": {"before": {"eV_against_the_top_on_the_structures_mesh": -0.9, "parting_C2–H3_Å": 1.1, "bonded": "Co to 2 Al and 1 Co; Co to a spectator's Al"}, "top": {"eV_against_the_top_on_the_structures_mesh": 0.0, "parting_C2–H3_Å": 1.55, "bonded": "Co to 2 Al and 1 Co; C to 1 Co; H to 1 Co; Co to a spectator's Al"}, "after": {"eV_against_the_top_on_the_structures_mesh": -1.01, "parting_C2–H3_Å": 2.86, "bonded": "Co to 2 Al and 2 Co; H to 1 Al and 2 Co; Co to a spectator's Al"}}, "at_the_top": {"bonds_to_the_slab_Å": {"Co1–Al(s)": [2.38, 2.39], "Co1–Co(s)": [2.51], "C2–Co(s)": [2.17], "H3–Co(s)": [1.52]}, "own_bonds_Å": {"Co1–N6": 1.98, "C2–N6": 1.48, "N6–C7": 1.47, "N6–C11": 1.5, "C11–C14": 1.52, "C14–N17": 1.46, "N17–C18": 1.46, "N17–C22": 1.46}, "bader_charge_e": -0.91, "bader_charges_e": {"Co1": -0.73, "C2": 0.1, "N6": -0.96, "C7": 0.29, "C11": 0.28, "C14": 0.34, "N17": -0.96, "C18": 0.33, "C22": 0.32}, "work_function_eV": {"the_layer_alone": 4.91, "with_it": 4.19}, "moment_of_the_cell_μB": 1.13, "wavenumbers_cm-1": "948i 67 74 84 97 103 121 137 154 175 199 244 253 264 287 316 333 358 405 431 436 455 517 594 641 769 782 800 909 938 971 1015 1027 1054 1064 1086 1119 1130 1151 1171 1205 1231 1244 1268 1282 1342 1369 1388 1390 1406 1413 1416 1421 1425 1438 1441 1449 1453 1460 1859 2809 2838 2846 2894 2901 2923 2973 2982 2986 2992 3017 3027 3039 3042 3067", "to_the_nearest_spectators_Å": ["Co1–Al(l) 2.32", "H10–Al(l) 2.39", "H4–Cl(l) 2.57"], "structure_Å": "Co1 0.00 0.00 1.72; C2 -2.27 1.29 2.22; H3 -1.77 2.37 1.23; H4 -2.88 2.07 2.70; H5 -2.86 0.37 2.16; N6 -1.07 1.00 3.05; C7 -0.44 2.26 3.48; H8 0.54 2.08 3.92; H9 -1.10 2.81 4.18; H10 -0.31 2.87 2.57; C11 -1.48 0.22 4.26; H12 -2.35 0.73 4.72; H13 -1.82 -0.77 3.93; C14 -0.39 0.13 5.32; H15 -0.20 1.12 5.76; H16 -0.81 -0.50 6.15; N17 0.88 -0.42 4.85; C18 1.90 -0.23 5.88; H19 2.85 -0.66 5.53; H20 1.62 -0.73 6.83; H21 2.05 0.84 6.07; C22 0.74 -1.83 4.51; H23 0.04 -1.95 3.67; H24 1.71 -2.24 4.19; H25 0.37 -2.43 5.36; Al(s) 0.59 1.47 -0.07; Al(s) -1.12 -1.03 -0.10; Co(s) 1.38 -0.90 -0.17; Co(s) -1.86 1.35 0.09; Al(l) 2.32 0.10 1.77; Al(l) 0.51 4.94 1.69; Cl(l) -3.33 4.44 3.57"}}, "notes": ["Co(tmeda)* is bound differently on the clean face (Co to 2 Al and 2 Co), so the two faces' values are of unlike states.", "The two faces' tops are bound in unlike ways, so their difference includes a change of path."], "doubts": ["Some of these results are doubtful; see the notes after them."], "notes_on_the_results": {"doubts": ["Co(tmeda)* has a moment, but r²SCAN+rVV10 would make the whole slab a magnet. So that method ran without spin, and its energy includes rev-vdW-DF2's change with spin, of -0.17 eV.", "In rev-vdW-DF2 1 of 5 starts of Co(tmeda)* didn't stay as they were. The lowest of those bonded to a spectator, or changed or pushed off one, 0.24 eV above the given state.", "Co(tmeda)* on the clean face has a moment, but r²SCAN+rVV10 would make the whole slab a magnet. So that method ran without spin, and its energy includes rev-vdW-DF2's change with spin, of -0.63 eV.", "Co(tmeda)* on the clean face has a moment in RPBE that differs from rev-vdW-DF2's by over 2 μB, so that energy may include the slab's own magnetism.", "Co(CH3N(CH2)CH2CH2N(CH3)CH3)* has a moment, but r²SCAN+rVV10 would make the whole slab a magnet. So that method ran without spin, and its energy includes rev-vdW-DF2's change with spin, of -0.01 eV.", "In rev-vdW-DF2 1 of 6 starts of Co(CH3N(CH2)CH2CH2N(CH3)CH3)* didn't stay as they were. The lowest of those bonded to a spectator, or changed or pushed off one, 0.57 eV below the given state, which may be short-lived.", "Co(CH3N(CH2)CH2CH2N(CH3)CH3)* on the clean face has a moment, but r²SCAN+rVV10 would make the whole slab a magnet. So that method ran without spin, and its energy includes rev-vdW-DF2's change with spin, of -0.53 eV.", "The top has a moment, but r²SCAN+rVV10 would make the whole slab a magnet. So that method ran without spin, and its energy includes rev-vdW-DF2's change with spin, of -0.08 eV.", "The clean face's top has a moment, but r²SCAN+rVV10 would make the whole slab a magnet. So that method ran without spin, and its energy includes rev-vdW-DF2's change with spin, of -0.63 eV.", "The clean face's top had the program's warning on its electronic state: unconfirmed state."]}, "run_times": ["a search for a fragment's layers with the learned potential PET-MAD (84 atoms): 1,362 s on 16 vCPUs (AMD EPYC).", "anneals by molecular dynamics, and relaxations with a learned potential, and not DFT (74 atoms): 92 s on one shared H100.", "relaxations with a learned potential, and not DFT (74 atoms): 1 s on one shared H100.", "rev-vdW-DF2 relaxation of a slab in our DFT code, 5 runs (74 atoms): 33 to 104 s each on 16 vCPUs (AMD EPYC, Intel Xeon).", "rev-vdW-DF2 single point on a slab in our DFT code, with a search for lower electronic states, 5 runs (74 to 99 atoms): 40 to 1,224 s each on 16 vCPUs (AMD EPYC, Intel Xeon).", "a search for a fragment's poses with the learned potential PET-MAD (89 atoms): 579 s on 16 vCPUs (Intel Xeon).", "a search for a step's saddles with the learned potential PET-MAD, 3 runs (89 to 99 atoms): 727 to 1,181 s each on 16 vCPUs (AMD EPYC, Intel Xeon).", "a search for a fragment's poses among spectators with the learned potential PET-MAD (99 atoms): 978 s on 16 vCPUs (Intel Xeon).", "rev-vdW-DF2 search for a saddle and its ends in our DFT code, with the learned potential PET-MAD choosing the steps, 2 runs (99 atoms): 2,655 to 3,683 s each on 16 vCPUs (Intel Xeon).", "r²SCAN+rVV10 single point on a slab in our DFT code, with a search for lower electronic states, 2 runs (74 to 99 atoms): 210 to 431 s each on 16 vCPUs (Intel Xeon).", "optB88-vdW single point on a slab in our DFT code, with a search for lower electronic states, 2 runs (74 to 99 atoms): 68 to 296 s each on 16 vCPUs (AMD EPYC).", "RPBE single point on a slab in our DFT code, with a search for lower electronic states, 2 runs (74 to 99 atoms): 54 to 322 s each on 16 vCPUs (AMD EPYC, Intel Xeon).", "rev-vdW-DF2 force constants of an adsorbate by finite differences in our DFT code, 5 runs (99 atoms): 508 to 665 s each on 16 vCPUs (AMD EPYC, Intel Xeon)."]}